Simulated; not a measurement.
{"formula": "CeNd2PmN4", "space_group": "P2/m", "property": "relaxed structure and formation energy", "method": {"name": "r²SCAN", "program": "our DFT code", "known_error": "On compounds of trivalent lanthanides with 4f in the core in our tests, it missed measured volumes by 1.5% and five formation enthalpies by 0.1 eV per atom on average. Its competing phases and elements may have used any of our builds. Put on one zero, their energies agreed within 0.13 meV per atom in nine of ten, but about one magnetic run in fifty ended in another state."}, "notes": ["A learned potential took the relaxation's first steps, and DFT finished it. No distortion of lower symmetry was looked for, except any that an order of spins or orbitals brings, so the crystal may be unstable against one.", "The hull is built from a list of measured and predicted phases of these elements, in the same method. Most of those were relaxed by a learned potential and then loosely by DFT, which in a few left the potential's cell as it was.", "The density takes Pm's mass number as 145.", "The states at the Fermi level are averaged over about 0.1 eV.", "A label such as Nd1 counts that element's sites, in the structure's order.", "Our list of phases has no other structure of this formula, so none was compared.", "Nd and Pm are calculated as trivalent, with their 4f electrons held in the core, so those moments and levels are left out. Their PAW files are pslibrary's, regenerated with an added f projector that was set by agreement with VASP.", "Holding 4f in the core leaves false steps in formation energy from one lanthanide to the next. The energy above the hull mostly cancels these steps. r²SCAN leaves the 4f electron of trivalent Ce at the Fermi level, which can make an insulator a metal. A partly filled 4f shell has several states in r²SCAN, and a calculation can end in one that is up to 0.1 eV per atom above the lowest. A frozen 4f shell overstates the lanthanides' contraction.", "Promethium has no stable isotope, so this crystal is radioactive.", "The moment on Ce is the spin alone, without the orbital moment, which opposes the spin and is usually larger."], "caution": "Some of these results are doubtful; see the notes after them.", "structure": {"cell": {"a": 6.255, "b": 3.618, "c": 6.258, "beta": 109.34}, "sites": [["Ce", "1a", 0, 0, 0], ["Nd", "1f", 0, 0.5, 0.5], ["Nd", "1g", 0.5, 0, 0.5], ["Pm", "1e", 0.5, 0.5, 0], ["N", "2m", 0.2464, 0, 0.757], ["N", "2n", 0.2432, 0.5, 0.2414]], "relaxed_in": "r²SCAN", "before_relaxation": {"source": "a calculated one from the Alexandria database", "space_group": "P2/m", "cell": {"a": 6.251, "b": 3.62, "c": 6.257, "beta": 109.33}, "sites": [["Ce", "1a", 0, 0, 0], ["Nd", "1f", 0, 0.5, 0.5], ["Nd", "1g", 0.5, 0, 0.5], ["Pm", "1e", 0.5, 0.5, 0], ["N", "2m", 0.2445, 0, 0.7593], ["N", "2n", 0.2401, 0.5, 0.2381]]}}, "values": {"formation_energy_eV_per_atom": -1.652, "energy_above_hull_meV_per_atom": 4, "band_gap_eV": 0.0, "states_at_fermi_level_per_eV_per_atom": 0.53, "unenhanced_sommerfeld_coefficient_mJ_per_K2_per_mol_of_atoms": 1.25, "density_g_per_cm3": 7.82, "volume_Å3_per_atom": 16.7, "magnetic_order_without_the_4f_moments_of_Nd_and_Pm": "ferromagnetic", "kind_of_order_is_decided_in_this_method": false, "net_moment_without_the_4f_moments_of_Nd_and_Pm_μB_per_formula_unit": 0.47, "dimensions_of_bonding": 3, "is_polar": false, "nearest_neighbours_Å": {"Ce–N": 2.5, "Pm–N": 2.54, "Nd–N": 2.56}, "neighbours": {"Ce": "6 N (2 at 2.50 and 4 at 2.52 Å), 4 Pm at 3.61 Å, 6 Nd (4 at 3.61 and 2 at 3.62 Å) and 2 Ce at 3.62 Å [CeN₆ octahedron]", "Nd1": "6 N (2 at 2.56 and 4 at 2.57 Å), 6 Nd (4 at 3.61 and 2 at 3.62 Å), 4 Ce at 3.61 Å and 2 Pm at 3.62 Å [NdN₆ octahedron]", "Nd2": "6 N (4 at 2.60 and 2 at 2.61 Å), 6 Nd (4 at 3.61 and 2 at 3.62 Å), 4 Pm at 3.61 Å and 2 Ce at 3.62 Å [NdN₆ octahedron]", "Pm": "6 N (2 at 2.54 and 4 at 2.55 Å), 4 Ce at 3.61 Å, 6 Nd (4 at 3.61 and 2 at 3.62 Å) and 2 Pm at 3.62 Å [PmN₆ octahedron]", "N1": "1 Ce at 2.50 Å, 2 Pm at 2.55 Å and 3 Nd (2 at 2.57 and 1 at 2.61 Å)", "N2": "2 Ce at 2.52 Å, 1 Pm at 2.54 Å and 3 Nd (1 at 2.56 and 2 at 2.60 Å)"}, "lowest_mixture_of_other_formulas": [{"formula": "CeNd5N6", "space_group": "C2/m", "share_of_atoms": 0.562, "formation_energy_eV_per_atom": -1.63, "structure_is_from": "Alexandria"}, {"formula": "CePm2N3", "space_group": "C2/c", "share_of_atoms": 0.375, "formation_energy_eV_per_atom": -1.697, "structure_is_from": "Alexandria"}, {"formula": "CeNdN2", "space_group": "R-3m", "share_of_atoms": 0.062, "formation_energy_eV_per_atom": -1.664, "structure_is_from": "the Materials Project"}], "energy_above_that_mixture_meV_per_atom": 4}, "notes_on_the_results": {"notes": ["Through its 6 N, Ce shares edges with 2 Ce, 6 Nd and 4 Pm, and corners with 6 Nd. Through its 6 N, Nd1 shares edges with 4 Ce, 6 Nd and 2 Pm, and corners with 6 Pm. Through its 6 N, Nd2 shares edges with 2 Ce, 6 Nd and 4 Pm, and corners with 6 Ce. Through its 6 N, Pm shares edges with 4 Ce, 6 Nd and 2 Pm, and corners with 6 Nd.", "The formation energy is relative to fcc Ce, double hcp Nd, double hcp Pm and N₂ molecules.", "The magnetic order is undecided, since the lowest states are too close to rank with confidence. DFT often gives a metal weak moments, outside its 4f shells, that the real one lacks, so this one's may not be real. In the real crystal, ordered 4f spins can induce such weak moments, and set their order."]}, "run_times": {"relaxation_and_ground_state": ["The learned potential PET-OMat, first guess at the structure, which DFT may not use (8 atoms): 14 s on 4 vCPUs (AMD EPYC).", "Our DFT code, r²SCAN single point, 9 runs (8 atoms): from 15 s (240 k-points, light settings) to 42 s (256 k-points, spin-polarised, light settings) on 4 vCPUs (Intel Xeon), summing to 3.8 min.", "Our DFT code, r²SCAN single point, 13 runs: from 11 s (8 atoms, 300 k-points, spin-polarised, light settings) to 85 s (16 atoms, 336 k-points, spin-polarised) on 16 vCPUs, summing to 5.7 min.", "Our DFT code, r²SCAN relaxation, 2 runs (8 atoms): 11 s (250 k-points, 5 steps) and 44 s (288 k-points, spin-polarised, 7 steps) on 16 vCPUs (Intel Xeon).", "Our DFT code, r²SCAN single point with band energies (8 atoms, 672 k-points, bands at 446 k-points, spin-polarised): 36 s on 16 vCPUs (Intel Xeon).", "Together these used 2.2 vCPU-hours."]}}